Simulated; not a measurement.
{"formula": "Rb2WClF6", "space_group": "P1", "property": "refractive index and optical absorption", "method": {"name": "r²SCAN+U by independent particles, moved to HSE06's gap, without excitons, local fields, phonons or spin–orbit coupling", "program": "dft", "known_error": "We have no test on magnets, and in our tests on 54 other crystals with direct gaps over 1.2 eV, it missed the refractive index measured below the gap by 3% on average."}, "notes": ["In a magnet one shift for all transitions is crude, and those within an ion's own shell, which colour many such crystals, are missing. If p, d or f levels of W form a band edge, spin–orbit coupling mixes them, which can brighten a weak or forbidden transition, though not one that parity forbids, and can shrink the spread between polarisations.", "Spin–orbit coupling, which is left out, may change the gap and this spectrum.", "The onsets share the error of HSE06's gap. In our one test on a magnet of a 4d or 5d metal HSE06's gap was about 2 eV wider than the measured one, and in 44 magnetic insulators of 3d metals it missed by 0.7 eV on average.", "Coordinates of k are in the reciprocal axes of the conventional cell.", "The remaining notes are on the crystal's structure and ground state.", "The gap in r²SCAN+U may be too narrow, but a U on Mo or W can also open a gap in a crystal that is really a metal.", "The magnetic orders were compared without spin–orbit coupling, which is strong on W, and can change which is lowest.", "r²SCAN+U can choose the wrong magnetic order, or give one to a crystal that really has none.", "A U can give moments to a compound with one d electron that really has none, as it does the metal SrVO₃, and VO₂, whose ions really pair."], "caution": "The crystal's structure or ground state is in some doubt; see the notes after the results.", "structure": {"cell": {"a": 5.718, "b": 5.644, "c": 7.815, "alpha": 70.68, "beta": 71.65, "gamma": 93.23}, "sites": [["Rb", "1a", 0, 0, 0], ["Rb", "1a", 0.3638, 0.3788, 0.4043], ["W", "1a", 0.7047, 0.6677, 0.7006], ["Cl", "1a", 0.4086, -0.017, 0.1964], ["F", "1a", -0.0144, 0.9175, 0.6435], ["F", "1a", 0.4114, 0.4339, 0.7591], ["F", "1a", 0.4919, 0.9126, 0.7022], ["F", "1a", 0.6623, 0.6151, 0.9631], ["F", "1a", 0.7773, 0.7012, 0.4375], ["F", "1a", 0.921, 0.423, 0.7028]], "relaxed_in": "r²SCAN+U (U = 3 eV on W)", "starting_structure": "a calculated one from the Alexandria database"}, "values": {"refractive_index_at_long_wavelengths": 1.52, "electronic_permittivity": 2.32, "refractive_index_at_589_nm": 1.56, "refractive_index_at_589_nm_by_polarisation": {"at 36° from b": 1.54, "at 5° from a": 1.56, "at 20° from c": 1.57}, "birefringence_at_long_wavelengths": 0.02, "birefringence_at_589_nm": 0.028, "abbe_number": null, "onset_of_direct_absorption_at_1_per_μm_eV": 2.54, "onset_above_band_gap_eV": 0.37, "onset_of_direct_absorption_at_10_per_μm_eV": 6.39, "direct_absorption_at_589_nm_per_μm": 0, "efficiency_of_an_ideal_solar_cell_0.5_μm_thick_by_direct_absorption_percent": 7.9}, "ground_state": {"method": "r²SCAN+U", "program": "dft", "energy_above_hull_meV_per_atom": 43, "magnetic_order": "ferromagnetic", "kind_of_order_is_decided_in_this_method": false}, "notes_on_the_results": {"notes": ["Every transition is moved up by 0.04 eV, which makes the least direct gap 2.18 eV, as in HSE06. That is also its band gap, to within 0.02 eV.", "The transition across r²SCAN+U's least direct gap, at the zone-boundary point k = (0.5, 0, 0.5), is forbidden or nearly so: its Kane energy 2|p|²/m is under 0.01 eV. No transition at that point up to 3.0 eV higher has a mean Kane energy of 1 eV.", "Direct absorption that is under 1 per μm, but can still matter in a thick piece, begins at the least direct gap of 2.18 eV.", "Some polarisation reaches 1 per μm at 2.50 eV, and at 2.59 eV all of them do, a spread of 0.09 eV. The first polarisation lies at 42° from c and the last at 32° from b, 76° apart.", "Up to 9 eV, the mean ε₂, smoothed by 0.1 eV, has peaks of 0.21 at 2.7 eV, 2.6 at 6.9 eV and 1.3 at 8.0 eV.", "The mean index rises by 0.0738 from 656 to 486 nm, for an Abbe number of 7.5, which doesn't count, since the crystal absorbs at or near those wavelengths.", "Sunlight (AM1.5G) offers 11.2 mA/cm² above the band gap of 2.17 eV, of which a film 500 nm thick on a mirror, with no reflection at its front, absorbs 4.6. With only the radiative loss of a perfect absorber with that gap, a film's efficiency would be 7.9%.", "The remaining notes are on the crystal's structure and ground state.", "The crystal's relaxation moved far from the starting structure.", "Started from a learned potential's guess instead, DFT relaxes the crystal into another form, with space group P1 and 22.33 Å³ per atom, which is 8 meV per atom lower, and which the energy above the hull doesn't count.", "The magnetic order is undecided, since the lowest states are too close to rank with confidence.", "The gap depends on the order: in r²SCAN+U and on the same k-points, another state, with opposed spins and no net moment, has a gap that is 0.05 eV wider."]}, "run_times": {"this_property": ["HSE06 single point with band energies, 2 runs (10 atoms, 45 k-points, bands at 7 k-points, spin-polarised): 65 s to 1.9 min each on 16 vCPUs (Intel Xeon).", "PBEsol+U single point, 2 runs (10 atoms, 12 k-points, spin-polarised): 17 s each on 4 vCPUs (Intel Xeon).", "PBEsol+U search for the lowest filling of the orbitals (10 atoms, 12 k-points, spin-polarised, light settings): 39 s on 4 vCPUs (Intel Xeon).", "r²SCAN+U single point with independent-particle optics (10 atoms, 240 k-points, 89 bands, k·p interpolation between the k-points, spin-polarised): 57 s on 16 vCPUs (AMD EPYC).", "r²SCAN+U single point with independent-particle optics (10 atoms, 240 k-points, 1 k-point for the optics, 23 empty bands, spin-polarised): 2.4 min on 16 vCPUs (Intel Xeon).", "Together these used 1.8 vCPU-hours."]}}